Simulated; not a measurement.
{"formula": "CsKNbCl6", "space_group": "P-31c", "property": "effective masses", "method": {"name": "r²SCAN+rVV10 without spin–orbit coupling or phonons, as the bare bands' conductivity masses, averaged over each edge's carriers at 300 K", "program": "The DFT code and BoltzTraP2 26.3.1"}, "notes": ["A carrier's mass is the harmonic mean over directions.", "The distance to the next band is the least at one k-point, among the states within 0.1 eV of the edge.", "The masses are averaged over magnetic domains.", "A density-of-states mass is that of one band with both spins which would hold as many carriers.", "The moments are held in their order, which a real crystal may have lost at 300 K. Another order, even of nearly the same energy, can halve or double a heavy mass.", "The remaining notes are on the crystal's structure and ground state.", "Without a U, the gap in r²SCAN+rVV10 of a compound with moments on an open d shell can be several times too narrow.", "r²SCAN+rVV10 can choose the wrong magnetic order, or give one to a crystal that really has none."], "caution": "Some of these results are doubtful; see the notes after them.", "values": {"electron_mass_mₑ": 12, "electron_masses_by_direction_mₑ": {"in the ab plane": 12, "along c": 12}, "electron_density_of_states_mass_mₑ": 4.3, "effective_density_of_conduction_states_at_300_K_per_cm3": 2.3e+20, "conduction_bottom_at": "Γ", "distance_to_the_next_conduction_band_of_its_spin_eV": 0.0, "distance_to_the_conduction_bottom_of_the_other_spin_eV": 0.43, "hole_mass_mₑ": 11, "hole_masses_by_direction_mₑ": {"in the ab plane": 13, "along c": 8.4}, "hole_density_of_states_mass_mₑ": 5.7, "effective_density_of_valence_states_at_300_K_per_cm3": 3.4e+20, "valence_top_at": "M", "distance_to_the_next_valence_band_of_its_spin_eV": 0.0, "distance_to_the_valence_top_of_the_other_spin_eV": 2.53}, "structure": {"cell": {"a": 7.582, "c": 12.627}, "sites": [["Cs", "2b", 0, 0, 0], ["K", "2c", "1/3", "2/3", 0.25], ["Nb", "2d", "2/3", "1/3", 0.25], ["Cl", "12i", 0.0669, 0.4135, 0.6379]], "relaxed_in": "r²SCAN+rVV10", "starting_structure": "a calculated one from the Alexandria database"}, "ground_state": {"method": "r²SCAN+rVV10", "program": "dft", "energy_above_hull_meV_per_atom": 92, "magnetic_order": "ferromagnetic", "kind_of_order_is_decided_in_this_method": false}, "notes_on_the_results": {"notes": ["The valence band comes within 0.02 eV of its top at Γ too.", "The gap of these bands, 0.47 eV, is well under HSE06's, 1.66, so their edges may be other states than the real ones, or have other shapes.", "The remaining notes are on the crystal's structure and ground state.", "The magnetic order is undecided, since the lowest states are too close to rank with confidence. The spins lie 7.6 Å or more apart and hardly couple, so they would be paramagnetic at all but the lowest temperatures.", "The gap depends on the order: in r²SCAN+rVV10 and on the same k-points, another state, with opposed spins and no net moment, has a gap that is 0.09 eV wider.", "A distortion to a lower symmetry strains the crystal by up to 0.3% and shifts atoms by up to 0.05 Å, which is averaged out in the structure that is given."], "on_the_method": {"known_error": "We have no test on magnets or on bands as narrow as its electrons' and holes', whose masses depend strongly on the functional, and whose real carriers often hop as small polarons."}}, "run_times": {"this_property": ["r²SCAN+rVV10 single point with band energies, 5 runs (18 atoms, 60 k-points, spin-polarised): from 31 s (bands at 32 k-points) to 4.7 min (bands at 320 k-points) on 16 vCPUs (Intel Xeon), summing to 11 min.", "BoltzTraP2, band interpolation and Boltzmann transport (18 atoms, 8 bands, 172 irreducible k-points): 4 s on 4 vCPUs (AMD EPYC).", "Together these used 3.0 vCPU-hours."]}}